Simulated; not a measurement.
{"formula": "InGa3P4", "space_group": "P-43m", "property": "core-level shift in X-ray photoemission", "of": {"line": "Ga 2p", "reference": "gallium, in space group 64"}, "method": {"name": "r²SCAN without spin–orbit coupling, with a core electron taken out of one atom in a supercell of 32 atoms, and the valence electrons relaxed (ΔSCF). Our own script subtracts the reference crystal's result", "program": "VASP 6.6.1, with our DFT code and pydefect 0.10.1 for a charged supercell's images", "known_error": "In our tests on 31 lines of mostly covalent crystals with a gap and no oxygen or halogen, it missed the measured shifts by 0.3 eV on average, usually too high, and by about 0.9 in diamond, AlN and ZnS, while in ionic oxides most shifts were about 1 eV too high."}, "notes": ["The hole leaves the supercell charged. The screening part includes a correction of +0.25 eV for its periodic images, with the electrons' permittivity of 9.5 that our DFT code gives in r²SCAN.", "Counted from the valence band's top, as the known error's measurements of such crystals are too, a shift tells as much of that top as of the atom's charge. Counted from the Fermi level, as most spectra are, the line would lie higher by up to that top's real distance from the conduction band. The top is r²SCAN's, whose error differs between kinds of state, so a small shift between two crystals with unlike tops may be the functional's.", "A positive shift is a higher binding energy than the reference's. The initial-state part is from the level's depth in the ground state, and the screening part is positive where the hole is screened less well than in the reference. Satellites, vibrations and surfaces are left out.", "The level's depth is from the crystal's own cell, and the screening part from two runs of the supercell with the same settings, with the hole and without. There the hole's atom is a species of its own, and the others may have softer PAW files.", "The reference was calculated at its measured structure.", "The remaining notes are on the crystal's structure and ground state.", "The gap in r²SCAN is typically 20 to 30% too narrow, by our tests."], "values": {"binding_energy_from_the_valence_band_top_eV": 1116.52, "binding_energy_shift_eV": 0.12, "initial_state_part_eV": -0.54, "screening_part_eV": 0.67, "counted_from": "the valence band's top", "reference_counted_from": "the Fermi level"}, "structure": {"cell": {"a": 5.566}, "sites": [["In", "1a", 0, 0, 0], ["Ga", "3c", 0, 0.5, 0.5], ["P", "4e", 0.2602, 0.2602, 0.2602]], "relaxed_in": "r²SCAN", "starting_structure": "an ordered model of a disordered alloy, made by putting other elements into a structure from the Materials Project or the Crystallography Open Database and relaxing it with the learned potential PET-OMat"}, "ground_state": {"method": "r²SCAN", "program": "our DFT code", "energy_above_hull_meV_per_atom": 25, "magnetic_order": "none"}, "run_times": {"this_property": ["Our DFT code, r²SCAN DFPT permittivity and Born charges with their ground state (8 atoms, 108 k-points, 256-point k-mesh for the density and further k-points of its own for the field's response): 33 s on 4 vCPUs (AMD EPYC).", "pydefect, image-charge correction: 3 s on 4 vCPUs (AMD EPYC).", "Its runs, timed or not, include those on its reference."]}}